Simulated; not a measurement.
{"formula": "FeCu5Au6", "space_group": "Immm", "property": "Bader charges", "method": {"name": "r²SCAN, with Bader's analysis of the density", "program": "our DFT code", "known_error": "In our tests on over 100 crystals, our DFT code's and VASP's mean charges of an element differed by 0.01 e in the median, and by about 0.3 e at most, in perchlorates, where our DFT code's match a calculation with all the electrons."}, "notes": ["Sites are numbered by element in the order of the structure's list, and are given only where an element's atoms differ by 0.05 e or more.", "A Bader charge is not an oxidation state: in a salt it's usually smaller, and in an alloy it also counts how the atoms share the space.", "Our own script averages the atoms' charges, and gives any maximum of the density on a bond between two like atoms of a non-metal or metalloid to those atoms.", "Electrons between the atoms, as in an electride, count as an atom's unless the density has a maximum there.", "The values leave out spin–orbit coupling.", "The remaining notes are on the crystal's structure and ground state.", "r²SCAN puts the magnetic metals Cr, Fe and Co too low in energy beside many of their compounds, so one that has been made can seem unstable, most of all where that element is among its competing phases.", "r²SCAN can give a metal moments that are too large, or that the real one lacks, and can choose the wrong order."], "caution": "The crystal's structure or ground state is in some doubt; see the notes after the results.", "structure": {"cell": {"a": 4.454, "b": 5.901, "c": 13.381}, "sites": [["Fe", "2a", 0, 0, 0], ["Cu", "2d", 0.5, 0, 0.5], ["Cu", "4i", 0, 0, 0.3331], ["Cu", "4j", 0.5, 0, 0.1651], ["Au", "4h", 0, 0.2485, 0.5], ["Au", "8l", 0, 0.2509, 0.1676]], "relaxed_in": "r²SCAN", "starting_structure": "a calculated one from the Alexandria database"}, "values": {"mean_charges_e": {"Fe": 0.85, "Cu": 0.37, "Au": -0.45}, "charges_of_unlike_sites_e": {"Au1": -0.48, "Au2": -0.43}, "mean_basin_volumes_Å3": {"Fe": 10.5, "Cu": 10.9, "Au": 18.5}}, "ground_state": {"method": "r²SCAN", "program": "our DFT code", "energy_above_hull_meV_per_atom": 35, "magnetic_order": "antiferromagnetic"}, "notes_on_the_results": {"notes": ["The remaining notes are on the crystal's structure and ground state.", "In its magnetic order, a distortion shifts atoms by up to 0.02 Å, which is averaged out in the structure that is given."]}, "run_times": {"this_property": ["Our DFT code, r²SCAN single point with Bader charges (24 atoms, 288 k-points, spin-polarised): 65 s on 16 vCPUs (AMD EPYC)."]}}